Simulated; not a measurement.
{"formula": "C22H15NOS", "space_group": "P-1", "property": "effective masses", "method": {"name": "r²SCAN+rVV10 without spin–orbit coupling or phonons, as the bare bands' conductivity masses, averaged over each edge's carriers at 300 K", "program": "The DFT code and BoltzTraP2 26.3.1"}, "notes": ["A carrier's mass is the harmonic mean over directions.", "The distance to the next band is the least at one k-point, among the states within 0.1 eV of the edge.", "A density-of-states mass gives the effective density of states at 300 K, and can lie under the conductivity mass where a band isn't parabolic.", "Values are capped at 50 mₑ. A heavier mass is only rough, and the interpolation's noise can make it far too light.", "Coordinates of k are in the reciprocal axes of the conventional cell.", "The remaining notes are on the crystal's structure and ground state.", "In a crystal of molecules, the gap in r²SCAN+rVV10 was typically 35 to 45% narrower than by G₀W₀ in our tests."], "caution": "Some of these results are doubtful; see the notes after them.", "structure": {"cell": {"a": 9.442, "b": 9.218, "c": 10.624, "alpha": 102.78, "beta": 104.62, "gamma": 112.13}, "sites": [["C", "2i", 0.0098, 0.1248, 0.1979], ["C", "2i", 0.0027, 0.4197, 0.8174], ["C", "2i", 0.0319, 0.3703, 0.5927], ["C", "2i", 0.0399, 0.5792, 0.3175], ["C", "2i", 0.1215, 0.3682, 0.8618], ["C", "2i", 0.1506, 0.3188, 0.6363], ["C", "2i", 0.1963, 0.318, 0.7716], ["C", "2i", 0.2164, 0.8393, 0.0058], ["C", "2i", 0.2207, 0.823, 0.8726], ["C", "2i", 0.2962, 0.0184, 0.4437], ["C", "2i", 0.3002, 0.3169, 0.9887], ["C", "2i", 0.308, 0.0505, 0.5809], ["C", "2i", 0.3181, 0.2835, 0.8551], ["C", "2i", 0.3302, 0.8187, 0.1003], ["C", "2i", 0.337, 0.7835, 0.8365], ["C", "2i", 0.4048, 0.138, 0.4084], ["C", "2i", 0.4306, 0.2016, 0.6838], ["C", "2i", 0.4326, 0.2377, 0.8275], ["C", "2i", 0.449, 0.7595, 0.9317], ["C", "2i", 0.4504, 0.7793, 0.0686], ["C", "2i", 0.4578, 0.6805, 0.3514], ["C", "2i", 0.4726, 0.7115, 0.4895], ["H", "2i", 0.0064, 0.6306, 0.5127], ["H", "2i", 0.0531, 0.539, 0.1141], ["H", "2i", 0.0449, 0.9972, 0.8848], ["H", "2i", 0.0827, 0.1214, 0.2934], ["H", "2i", 0.0864, 0.2224, 0.1672], ["H", "2i", 0.1306, 0.5376, 0.3536], ["H", "2i", 0.1228, 0.8634, 0.0338], ["H", "2i", 0.2062, 0.2809, 0.5662], ["H", "2i", 0.2008, 0.9004, 0.3647], ["H", "2i", 0.221, 0.9597, 0.6087], ["H", "2i", 0.3269, 0.8307, 0.203], ["H", "2i", 0.3355, 0.7685, 0.7319], ["H", "2i", 0.3933, 0.1135, 0.3008], ["H", "2i", 0.3611, 0.5648, 0.2701], ["H", "2i", 0.3887, 0.618, 0.5175], ["O", "2i", 0.1154, 0.8401, 0.7719], ["N", "2i", 0.186, 0.3641, 0.9943], ["S", "2i", 0.4173, 0.2958, 0.1294]], "relaxed_in": "r²SCAN+rVV10", "starting_structure": "a measured one from the Crystallography Open Database"}, "values": {"electron_mass_mₑ": 9.6, "electron_masses_by_direction_mₑ": {"at 10° from [1−10]": 6.2, "at 10° from [110]": 9.8, "at 9° from the normal to the ab plane": 21}, "electron_density_of_states_mass_mₑ": 5.5, "effective_density_of_conduction_states_at_300_K_per_cm3": 3.2e+20, "conduction_bottom_at": "zone-boundary point k = (−0.5, 0.5, 0.5)", "distance_to_the_next_conduction_band_eV": 0.02, "hole_mass_mₑ": 16, "hole_masses_by_direction_mₑ": {"at 8° from b": 8.2, "at 10° from the normal to the bc plane": 20, "at 15° from the normal to the ab plane": "over 50"}, "hole_density_of_states_mass_mₑ": 11, "effective_density_of_valence_states_at_300_K_per_cm3": 9e+20, "valence_top_at": "zone-boundary point k = (0.5, 0, −0.5)", "distance_to_the_next_valence_band_eV": 0.07}, "ground_state": {"method": "r²SCAN+rVV10", "program": "dft", "energy_above_hull_meV_per_atom": 206, "magnetic_order": "none"}, "notes_on_the_results": {"notes": ["Holes, whose edge lies at the zone-boundary point k = (0.5, 0, −0.5): 8.25 mₑ at 8° from b, 19.7 at 10° from the normal to the bc plane and 73 at 15° from the normal to the ab plane, with a harmonic mean of 16.2. Their density-of-states mass, with all bands and valleys, is 10.9 mₑ. At the edge's own wavevector, the next band lies 0.29 eV lower. Among the states within 0.1 eV of the edge, that vertical distance falls to about 0.07 eV.", "HSE06 puts the valence top at zone-boundary point k = (−0.5, 0.5, 0.5), so the holes' masses may differ from these.", "The remaining notes are on the crystal's structure and ground state.", "Its volume ends 6% smaller than in the measured structure from which it began. The calculation leaves out thermal and zero-point expansion."], "on_the_method": {"known_error": "We have no test on crystals of molecules or on bands as narrow as its electrons' and holes', whose masses depend strongly on the functional, and whose real carriers often hop as small polarons."}}, "run_times": {"this_property": ["r²SCAN+rVV10 single point with band energies, 6 runs (80 atoms, 18 k-points): from 8 s (bands at 1 k-point) to 2.0 min (bands at 320 k-points) on 16 vCPUs, summing to 6.2 min.", "BoltzTraP2, band interpolation and Boltzmann transport (80 atoms, 6 bands, 490 irreducible k-points): 6 s on 4 vCPUs (AMD EPYC).", "Together these used 99 vCPU-minutes."]}}